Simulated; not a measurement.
{"formula": "Co3FeO8", "space_group": "Cc", "property": "Bader charges", "method": {"name": "r²SCAN+U (U = 2.3 eV on Co and 2.5 eV on Fe), with Bader's analysis of the density", "program": "our DFT code", "known_error": "In our tests on over 100 crystals, our DFT code's and VASP's mean charges of an element differed by 0.01 e in the median, and by about 0.3 e at most, in perchlorates, where our DFT code's match a calculation with all the electrons."}, "notes": ["Sites are numbered by element in the order of the structure's list, and are given only where an element's atoms differ by 0.05 e or more.", "A Bader charge is not an oxidation state: in a salt it's usually smaller, and in an alloy it also counts how the atoms share the space.", "Our own script averages the atoms' charges, and gives any maximum of the density on a bond between two like atoms of a non-metal or metalloid to those atoms.", "The remaining notes are on the crystal's structure and ground state.", "In our tests on oxides, the gap in r²SCAN with a U missed measured ones by 0.5 eV on average, and was about as often too wide as too narrow.", "r²SCAN+U can choose the wrong magnetic order, or give one to a crystal that really has none.", "With a U, an order of the d orbitals can distort a crystal far more than it really does."], "caution": "The crystal's structure or ground state is in some doubt; see the notes after the results.", "values": {"mean_charges_e": {"Co": 1.68, "Fe": 1.98, "O": -0.88}, "charges_of_unlike_sites_e": {"O1": -0.93, "O2": -0.84, "O3": -0.84, "O4": -0.86, "O5": -0.84, "O6": -0.94, "O7": -0.83, "O8": -0.94}, "mean_basin_volumes_Å3": {"Co": 6.6, "Fe": 7.2, "O": 11.3}}, "structure": {"cell": {"a": 5.55, "b": 9.666, "c": 8.779, "beta": 91.7}, "sites": [["Co", "4a", 0, 0.0824, 0], ["Co", "4a", 0.0044, 0.4148, 0.4942], ["Co", "4a", 0.2461, 0.1673, 0.4991], ["Fe", "4a", 0.2505, 0.332, 0.2163], ["O", "4a", 0.0135, 0.0798, 0.6069], ["O", "4a", 0.0206, 0.2561, 0.3776], ["O", "4a", 0.2483, 0.0009, 0.8911], ["O", "4a", 0.2495, 0.3347, 0.6073], ["O", "4a", 0.2488, 0.4814, 0.3752], ["O", "4a", 0.2515, 0.1613, 0.1065], ["O", "4a", 0.4653, 0.261, 0.3759], ["O", "4a", 0.4979, 0.0842, 0.6044]], "relaxed_in": "r²SCAN+U (U = 2.3 eV on Co and 2.5 eV on Fe)", "starting_structure": "a calculated one from the Materials Project"}, "ground_state": {"method": "r²SCAN+U", "program": "our DFT code", "energy_above_hull_meV_per_atom": 206, "magnetic_order": "ferrimagnetic", "kind_of_order_is_decided_in_this_method": false}, "notes_on_the_results": {"notes": ["The remaining notes are on the crystal's structure and ground state.", "The crystal's relaxation began in space group P6_3mc with 24 atoms in the primitive cell, and didn't keep that symmetry.", "The magnetic order is undecided, since the states that were compared may fill their orbitals differently."]}, "run_times": {"this_property": ["Our DFT code, r²SCAN+U single point with Bader charges (24 atoms, 600 k-points, spin-polarised): 5.8 min on 16 vCPUs (AMD EPYC)."]}}